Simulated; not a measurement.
{"formula": "V3Mo2Cr2", "space_group": "C2/m", "property": "Bader charges", "method": {"name": "r²SCAN, with Bader's analysis of the density", "program": "our DFT code", "known_error": "In our tests on over 100 crystals, our DFT code's and VASP's mean charges of an element differed by 0.01 e in the median, and by about 0.3 e at most, in perchlorates, where our DFT code's match a calculation with all the electrons."}, "notes": ["Sites are numbered by element in the order of the structure's list, and are given only where an element's atoms differ by 0.05 e or more.", "A Bader charge is not an oxidation state: in a salt it's usually smaller, and in an alloy it also counts how the atoms share the space.", "Our own script averages the atoms' charges, and gives any maximum of the density on a bond between two like atoms of a non-metal or metalloid to those atoms.", "Electrons between the atoms, as in an electride, count as an atom's unless the density has a maximum there.", "The remaining notes are on the crystal's structure and ground state.", "r²SCAN puts the magnetic metals Cr, Fe and Co too low in energy beside many of their compounds, so one that has been made can seem unstable, most of all where that element is among its competing phases.", "A non-collinear magnetic order, of which none was calculated, may be lower.", "r²SCAN can give a metal moments that are too large, or that the real one lacks, and can choose the wrong order."], "structure": {"cell": {"a": 17.369, "b": 4.239, "c": 2.624, "beta": 94.93}, "sites": [["V", "2a", 0, 0, 0], ["V", "4i", 0.138, 0, 0.4232], ["Mo", "4i", 0.2877, 0, 0.8638], ["Cr", "4i", 0.4318, 0, 0.29]], "relaxed_in": "r²SCAN", "starting_structure": "a calculated one from the Alexandria database"}, "values": {"mean_charges_e": {"V": 0.41, "Mo": -0.41, "Cr": -0.2}, "charges_of_unlike_sites_e": {"V1": 0.31, "V2": 0.45}, "mean_basin_volumes_Å3": {"V": 11.9, "Mo": 16.6, "Cr": 13.7}}, "ground_state": {"method": "r²SCAN", "program": "our DFT code", "energy_above_hull_meV_per_atom": 87, "magnetic_order": "antiferromagnetic"}, "run_times": {"this_property": ["Our DFT code, r²SCAN single point with Bader charges (14 atoms, 480 k-points, spin-polarised): 2.0 min on 16 vCPUs (Intel Xeon)."]}}